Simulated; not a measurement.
{"material": "Ag(001) on Ti-ended PbTiO₃(100) (tetragonal perovskite structure)", "family": "metal films on oxides and halides", "design": {"metal": "Ag(001)", "substrate": "PbTiO3(100):Ti"}, "interface": "Ag(001) on Ti-ended PbTiO₃(100) (tetragonal perovskite structure)", "metal_structure": "fcc", "model": "A clean film on a clean face, at 0 K. It is strained to a common cell with at least six of its atoms to a layer, and never to a smaller one or a multiple of that, even where the two lattices match, so it usually meets the face at many different sites. The work of adhesion is the work to part them, or twice the metal's surface energy if that is less. The contact angle follows from it by the Young–Dupré equation.", "method": "r²SCAN+rVV10 with PAW at 450 eV, in the DFT code. The learned potential PET-MAD searched for the face's reconstruction and the film's placing, and DFT relaxed the lowest that it found, with the ceramic's lower half held and the film's outer layers rigid. There is no dipole correction. Each material's crystal and surface energy, and an insulator's band edges, were calculated once beforehand, and aren't among this design's timed runs.", "check_against_measurements": {"summary": "The work of adhesion was compared with published wetting, mostly read at second hand (Harding 1970, Ogino 1973, Li 1992, Gladkikh 2015, and others). Nearly all is of liquid drops, whose works were divided by 0.78, the median ratio of the liquids' measured tensions to the calculated surface energies. On 46 pairs, changes were 0.73 J/m² off, against 0.84 for predicting none, but changes of substrate alone were no better than predicting none, and Fe, Co and Ni on silica came out about 1 J/m² too low. So the least change is supported only for a change of metal. A single contact angle, fitted to all pairs, does better, at 0.60. Pairs that reacted in the laboratory were left out, though some are allowed here, such as Ti on MgO. The angle was not scored, and the height and the barrier are unchecked. Three pairs that were found later, on Y₂O₃ and BaTiO₃, were missed by 0.4 to 0.6 J/m², and leave those figures nearly as they are. Only 16 of the listed crystals were compared, so the rest are unchecked, as are films of Sb, Bi and compounds.", "properties": {"work of adhesion": {"bar": "missed, with an error in a change of 0.73 J/m² where at most 0.45 was allowed, and 73% of signs right where 80% were needed", "least_change_taken_as_resolved": "0.8 J/m²"}}, "failed": {"a work of adhesion's change between two substrates": "an error in a change of 0.68 J/m², against a bar of 0.45 and 0.60 for predicting no change"}}, "warnings": ["This face's ending names its highest atoms, or an ionic crystal's highest cation, which needn't make up its whole outer plane.", "A barrier below about 1 eV may be no barrier at all, since r²SCAN's Fermi level stops near its own conduction edge, which lies up to 0.8 eV below HSE06's.", "There is no Hubbard U, and no spin unless the metal is a magnet, so electrons that pass to the oxide's cations are poorly described.", "There is no spin–orbit coupling, which weakens the bonds of metallic bismuth, and lowers the conduction edge of a compound of lead or bismuth."], "work_of_adhesion_J_per_m2": 0.86, "work_to_part_J_per_m2": 0.86, "work_to_part_before_sides_relax_J_per_m2": 0.92, "work_to_part_by_PET_MAD_J_per_m2": 0.45, "given_back_as_sides_relax_J_per_m2": {"film": 0.02, "ceramic": 0.04}, "contact_angle_degrees": 110, "metal_surface_energy_J_per_m2": 1.29, "ceramic_surface_energy_mean_of_both_faces_J_per_m2": 1.07, "first_layer_above_highest_ceramic_atom_angstrom": 2.4, "first_layer_to_nearest_ceramic_atom": {"Ag–Ti": {"least_angstrom": 2.83, "mean_angstrom": 3.06, "film_atoms": 12, "film_atoms_near_the_least": 10, "near_means_within_angstrom": 0.35}, "Ag–O": {"least_angstrom": 2.4, "mean_angstrom": 2.7, "film_atoms": 12, "film_atoms_near_the_least": 6, "near_means_within_angstrom": 0.35}, "Ag–Pb": {"least_angstrom": 4.39, "mean_angstrom": 4.55, "film_atoms": 12, "film_atoms_near_the_least": 10, "near_means_within_angstrom": 0.35}}, "in_the_top_angstrom_of_a_cell_of_the_bare_face": "2 O and 1 Ti", "area_angstrom2": 98.0, "film_principal_strains": [0.0083, -0.0249], "angle_as_laid_between_film_shortest_in_plane_bond_and_face_shortest_repeat_degrees": 0.0, "k_mesh": [3, 2, 1], "electron_barrier_with_HSE06_edges_eV": 0.74, "ceramic_HSE06_gap_on_its_mesh_eV": 2.93, "barrier_range_over_the_middle_atoms_eV": 0.28, "barrier_definition": "The bulk's HSE06 conduction edge, lined up on the electrostatic potential at the slab's middle atoms, less the slab's r²SCAN+rVV10 Fermi level. The range is the span of those atoms' line-ups. That span is between single sites of a thin, relaxed slab, and isn't the mean's error. In 173 test designs the innermost atoms alone moved the mean by at most about 0.25 eV.", "bulk_HSE06_and_r2SCAN_edges_seconds_on_16_CPUs": 9, "crystals": ["PbTiO₃ is indexed in P4mm, with a = 3.874 Å, c = 4.215 Å, as DFT relaxed it. It started from the Crystallography Open Database's entry 2107521, which PET-MAD relaxed first."], "structure_relaxed_by_PET_MAD": {"cell_angstrom": [[0.0, 8.43, 0.0], [-11.623, 0.0, 0.0], [0.0, 0.0, 29.481]], "elements": ["Ti", "Ti", "Ti", "Ti", "Ti", "Ti", "O", "O", "O", "O", "O", "O", "O", "O", "O", "O", "O", "O", "Pb", "Pb", "Pb", "Pb", "Pb", "Pb", "O", "O", "O", "O", "O", "O", "Ti", "Ti", "Ti", "Ti", "Ti", "Ti", "O", "O", "O", "O", "O", "O", "O", "O", "O", "O", "O", "O", "Pb", "Pb", "Pb", "Pb", "Pb", "Pb", "O", "O", "O", "O", "O", "O", "Ti", "Ti", "Ti", "Ti", "Ti", "Ti", "O", "O", "O", "O", "O", "O", "O", "O", "O", "O", "O", "O", "Pb", "Pb", "Pb", "Pb", "Pb", "Pb", "O", "O", "O", "O", "O", "O", "Ag", "Ag", "Ag", "Ag", "Ag", "Ag", "Ag", "Ag", "Ag", "Ag", "Ag", "Ag", "Ag", "Ag", "Ag", "Ag", "Ag", "Ag", "Ag", "Ag", "Ag", "Ag", "Ag", "Ag", "Ag", "Ag", "Ag", "Ag", "Ag", "Ag", "Ag", "Ag", "Ag", "Ag", "Ag", "Ag", "Ag", "Ag", "Ag", "Ag", "Ag", "Ag", "Ag", "Ag", "Ag", "Ag", "Ag", "Ag"], "positions_angstrom": [[-5.81, 6.604, 15.028], [-5.809, 2.155, 15.112], [-1.962, 6.625, 15.036], [-1.934, 2.159, 15.115], [-9.651, 6.621, 15.039], [-9.68, 2.16, 15.114], [-5.809, 4.811, 15.102], [-5.811, 0.412, 15.163], [-1.93, 4.826, 15.132], [-1.924, 0.403, 15.185], [-9.693, 4.824, 15.133], [-9.697, 0.405, 15.183], [-7.73, 6.827, 15.318], [-7.741, 2.553, 15.323], [-3.89, 6.83, 15.29], [-3.879, 2.554, 15.32], [0.003, 6.826, 15.099], [0.002, 2.556, 15.282], [-7.736, 0.106, 13.063], [-7.74, 4.264, 13.497], [-3.875, 0.1, 13.074], [-3.87, 4.27, 13.513], [0.01, 0.054, 13.196], [0.004, 4.339, 13.623], [-5.821, 6.84, 13.191], [-5.815, 2.557, 13.3], [-1.994, 6.851, 13.192], [-1.956, 2.538, 13.308], [-9.623, 6.848, 13.194], [-9.667, 2.541, 13.306], [-5.81, 6.434, 11.224], [-5.809, 2.334, 11.256], [-1.931, 6.437, 11.232], [-1.925, 2.32, 11.264], [-9.688, 6.437, 11.232], [-9.698, 2.321, 11.263], [-5.812, 4.682, 11.286], [-5.814, 0.543, 11.316], [-1.942, 4.69, 11.279], [-1.961, 0.538, 11.305], [-9.679, 4.689, 11.279], [-9.662, 0.539, 11.306], [-7.74, 6.857, 11.262], [-7.744, 2.635, 11.311], [-3.882, 6.856, 11.267], [-3.878, 2.632, 11.309], [0.002, 6.841, 11.299], [0.001, 2.606, 11.288], [-7.749, 8.407, 9.332], [-7.749, 4.192, 9.332], [-3.874, 8.407, 9.332], [-3.874, 4.192, 9.332], [0.0, 8.407, 9.332], [0.0, 4.192, 9.332], [-5.812, 6.824, 9.332], [-5.812, 2.609, 9.332], [-1.937, 6.824, 9.332], [-1.937, 2.609, 9.332], [-9.686, 6.824, 9.332], [-9.686, 2.609, 9.332], [-5.812, 6.447, 7.343], [-5.812, 2.232, 7.343], [-1.937, 6.447, 7.343], [-1.937, 2.232, 7.343], [-9.686, 6.447, 7.343], [-9.686, 2.232, 7.343], [-5.81, 4.669, 7.339], [-5.81, 0.454, 7.339], [-1.935, 4.669, 7.339], [-1.935, 0.454, 7.339], [-9.684, 4.669, 7.339], [-9.684, 0.454, 7.339], [-7.748, 6.845, 7.377], [-7.748, 2.63, 7.377], [-3.874, 6.845, 7.377], [-3.874, 2.63, 7.377], [-11.623, 6.845, 7.377], [-11.623, 2.63, 7.377], [-7.752, 8.214, 5.5], [-7.752, 3.999, 5.5], [-3.878, 8.214, 5.5], [-3.878, 3.999, 5.5], [-0.003, 8.214, 5.5], [-0.003, 3.999, 5.5], [-5.811, 6.834, 5.501], [-5.811, 2.619, 5.501], [-1.937, 6.834, 5.501], [-1.937, 2.619, 5.501], [-9.686, 6.834, 5.501], [-9.686, 2.619, 5.501], [-7.342, 11.098, 17.737], [-4.332, 11.091, 17.742], [-1.453, 11.105, 17.948], [-10.234, 11.108, 17.934], [-7.296, 8.272, 17.665], [-4.391, 8.265, 17.669], [-1.485, 8.301, 17.738], [-10.206, 8.302, 17.736], [-7.314, 13.897, 17.704], [-4.381, 13.889, 17.709], [-1.48, 13.879, 17.8], [-10.214, 13.882, 17.8], [-8.71, 12.511, 19.854], [-5.844, 12.488, 19.765], [-2.976, 12.509, 19.862], [-0.029, 12.528, 19.922], [-8.712, 9.668, 19.832], [-5.842, 9.678, 19.755], [-2.97, 9.664, 19.84], [-0.027, 9.654, 19.889], [-8.739, 6.884, 19.796], [-5.845, 6.872, 19.783], [-2.95, 6.881, 19.796], [-0.034, 6.89, 19.796], [-7.295, 11.09, 21.944], [-4.389, 11.09, 21.944], [-1.483, 11.09, 21.944], [-10.201, 11.09, 21.944], [-7.295, 8.28, 21.944], [-4.389, 8.28, 21.944], [-1.483, 8.28, 21.944], [-10.201, 8.28, 21.944], [-7.295, 13.9, 21.944], [-4.389, 13.9, 21.944], [-1.483, 13.9, 21.944], [-10.201, 13.9, 21.944], [-8.748, 12.495, 23.981], [-5.842, 12.495, 23.981], [-2.936, 12.495, 23.981], [-0.03, 12.495, 23.981], [-8.748, 9.685, 23.981], [-5.842, 9.685, 23.981], [-2.936, 9.685, 23.981], [-0.03, 9.685, 23.981], [-8.748, 6.875, 23.981], [-5.842, 6.875, 23.981], [-2.936, 6.875, 23.981], [-0.03, 6.875, 23.981]]}, "structure_relaxed_by_DFT": {"cell_angstrom": [[0.0, 8.43, 0.0], [-11.623, 0.0, 0.0], [0.0, 0.0, 29.481]], "elements": ["Ti", "Ti", "Ti", "Ti", "Ti", "Ti", "O", "O", "O", "O", "O", "O", "O", "O", "O", "O", "O", "O", "Pb", "Pb", "Pb", "Pb", "Pb", "Pb", "O", "O", "O", "O", "O", "O", "Ti", "Ti", "Ti", "Ti", "Ti", "Ti", "O", "O", "O", "O", "O", "O", "O", "O", "O", "O", "O", "O", "Pb", "Pb", "Pb", "Pb", "Pb", "Pb", "O", "O", "O", "O", "O", "O", "Ti", "Ti", "Ti", "Ti", "Ti", "Ti", "O", "O", "O", "O", "O", "O", "O", "O", "O", "O", "O", "O", "Pb", "Pb", "Pb", "Pb", "Pb", "Pb", "O", "O", "O", "O", "O", "O", "Ag", "Ag", "Ag", "Ag", "Ag", "Ag", "Ag", "Ag", "Ag", "Ag", "Ag", "Ag", "Ag", "Ag", "Ag", "Ag", "Ag", "Ag", "Ag", "Ag", "Ag", "Ag", "Ag", "Ag", "Ag", "Ag", "Ag", "Ag", "Ag", "Ag", "Ag", "Ag", "Ag", "Ag", "Ag", "Ag", "Ag", "Ag", "Ag", "Ag", "Ag", "Ag", "Ag", "Ag", "Ag", "Ag", "Ag", "Ag"], "positions_angstrom": [[-5.812, 6.554, 15.028], [-5.812, 2.177, 15.065], [-1.945, 6.583, 15.025], [-1.935, 2.172, 15.078], [-9.674, 6.581, 15.025], [-9.688, 2.172, 15.077], [-5.811, 4.778, 15.081], [-5.81, 0.429, 15.114], [-1.927, 4.797, 15.126], [-1.93, 0.417, 15.141], [-9.696, 4.797, 15.123], [-9.693, 0.417, 15.142], [-7.735, 6.823, 15.218], [-7.741, 2.548, 15.237], [-3.889, 6.821, 15.207], [-3.882, 2.549, 15.24], [0.001, 6.811, 15.066], [0.001, 2.542, 15.201], [-7.74, 0.056, 13.155], [-7.751, 4.262, 13.425], [-3.885, 0.057, 13.16], [-3.873, 4.266, 13.434], [0.0, 0.051, 13.184], [-0.001, 4.305, 13.526], [-5.815, 6.846, 13.18], [-5.812, 2.59, 13.245], [-1.982, 6.848, 13.173], [-1.963, 2.578, 13.259], [-9.637, 6.848, 13.174], [-9.658, 2.578, 13.258], [-5.811, 6.446, 11.224], [-5.812, 2.308, 11.245], [-1.939, 6.446, 11.23], [-1.932, 2.307, 11.255], [-9.684, 6.445, 11.229], [-9.693, 2.307, 11.254], [-5.812, 4.69, 11.261], [-5.812, 0.527, 11.279], [-1.946, 4.692, 11.256], [-1.944, 0.529, 11.274], [-9.676, 4.692, 11.257], [-9.677, 0.528, 11.275], [-7.743, 6.843, 11.247], [-7.746, 2.63, 11.271], [-3.881, 6.842, 11.248], [-3.877, 2.629, 11.27], [0.001, 6.835, 11.272], [0.0, 2.618, 11.275], [-7.749, 8.407, 9.332], [-7.749, 4.192, 9.332], [-3.874, 8.407, 9.332], [-3.874, 4.192, 9.332], [0.0, 8.407, 9.332], [0.0, 4.192, 9.332], [-5.812, 6.824, 9.332], [-5.812, 2.609, 9.332], [-1.937, 6.824, 9.332], [-1.937, 2.609, 9.332], [-9.686, 6.824, 9.332], [-9.686, 2.609, 9.332], [-5.812, 6.447, 7.343], [-5.812, 2.232, 7.343], [-1.937, 6.447, 7.343], [-1.937, 2.232, 7.343], [-9.686, 6.447, 7.343], [-9.686, 2.232, 7.343], [-5.81, 4.669, 7.339], [-5.81, 0.454, 7.339], [-1.935, 4.669, 7.339], [-1.935, 0.454, 7.339], [-9.684, 4.669, 7.339], [-9.684, 0.454, 7.339], [-7.748, 6.845, 7.377], [-7.748, 2.63, 7.377], [-3.874, 6.845, 7.377], [-3.874, 2.63, 7.377], [-11.623, 6.845, 7.377], [-11.623, 2.63, 7.377], [-7.752, 8.214, 5.5], [-7.752, 3.999, 5.5], [-3.878, 8.214, 5.5], [-3.878, 3.999, 5.5], [-0.003, 8.214, 5.5], [-0.003, 3.999, 5.5], [-5.811, 6.834, 5.501], [-5.811, 2.619, 5.501], [-1.937, 6.834, 5.501], [-1.937, 2.619, 5.501], [-9.686, 6.834, 5.501], [-9.686, 2.619, 5.501], [-7.338, 11.104, 17.6], [-4.345, 11.103, 17.607], [-1.457, 11.084, 17.822], [-10.234, 11.084, 17.811], [-7.281, 8.27, 17.531], [-4.407, 8.27, 17.533], [-1.5, 8.273, 17.591], [-10.184, 8.27, 17.586], [-7.286, 13.918, 17.611], [-4.397, 13.916, 17.615], [-1.487, 13.857, 17.67], [-10.196, 13.859, 17.666], [-8.719, 12.503, 19.709], [-5.844, 12.494, 19.641], [-2.968, 12.504, 19.715], [-0.03, 12.513, 19.767], [-8.72, 9.657, 19.681], [-5.844, 9.687, 19.609], [-2.968, 9.656, 19.688], [-0.03, 9.636, 19.737], [-8.748, 6.88, 19.654], [-5.842, 6.891, 19.657], [-2.936, 6.88, 19.654], [-0.03, 6.873, 19.649], [-7.296, 11.087, 21.76], [-4.39, 11.087, 21.76], [-1.484, 11.087, 21.76], [-10.202, 11.087, 21.76], [-7.296, 8.277, 21.76], [-4.39, 8.277, 21.76], [-1.484, 8.277, 21.76], [-10.202, 8.277, 21.76], [-7.296, 13.897, 21.76], [-4.39, 13.897, 21.76], [-1.484, 13.897, 21.76], [-10.202, 13.897, 21.76], [-8.749, 12.492, 23.798], [-5.843, 12.492, 23.798], [-2.937, 12.492, 23.798], [-0.031, 12.492, 23.798], [-8.749, 9.682, 23.798], [-5.843, 9.682, 23.798], [-2.937, 9.682, 23.798], [-0.031, 9.682, 23.798], [-8.749, 6.872, 23.798], [-5.843, 6.872, 23.798], [-2.937, 6.872, 23.798], [-0.031, 6.872, 23.798]]}, "run_times": ["search of a film's placings with PET-MAD (138 atoms): 69 s on 16 vCPUs (Intel Xeon).", "r²SCAN+rVV10 relaxation of a slab, 5 runs (48 to 138 atoms): 27 to 269 s each on 16 vCPUs (AMD EPYC).", "r²SCAN+rVV10 levels of a slab (138 atoms): 93 s on 16 vCPUs (AMD EPYC)."]}